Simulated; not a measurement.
{"formula": "MgH2", "space_group": "P4_2/mnm", "property": "electric field gradients and quadrupole couplings", "method": {"name": "r²SCAN", "program": "dft", "known_error": "In our tests on 74 crystals, 83 quadrupole couplings of various elements lay typically 10% from the measured ones, and within 25% four times in five, though small ones can be far off."}, "notes": ["The gradients are for atoms at rest. Vzz is the tensor's principal value of largest size. A coupling is the size of eQVzz/h, for the isotope's tabulated quadrupole moment Q (Stone, IAEA, INDC(NDS)-0833, 2021).", "Our tests had no ²H.", "The remaining notes are on the crystal's structure and ground state.", "The gap in r²SCAN is typically 20 to 30% too narrow, by our tests."], "caution": "Some of these results are doubtful; see the notes after them.", "structure": {"cell": {"a": 4.485, "c": 2.996}, "sites": [["Mg", "2a", 0, 0, 0], ["H", "4f", 0.3047, 0.3047, 0]], "relaxed_in": "r²SCAN", "starting_structure": "a measured one from the Crystallography Open Database"}, "values": {"sites": {"Mg": {"Vzz_1e21_V_per_m2": 0.63, "asymmetry": 0.99, "isotope": "25Mg", "quadrupole_coupling_size_MHz": 3.03, "highest_NQR_line_MHz": 0.802}, "H": {"Vzz_1e21_V_per_m2": -0.54, "asymmetry": 0.59, "isotope": "2H", "quadrupole_coupling_size_MHz": 0.038, "highest_NQR_line_MHz": 0.034}}}, "ground_state": {"method": "r²SCAN", "program": "dft", "energy_above_hull_meV_per_atom": 0, "magnetic_order": "none"}, "notes_on_the_results": {"notes": ["Where the asymmetry is near 1, Vzz's sign and axis say little."]}, "run_times": {"this_property": ["r²SCAN single point with electric field gradients (6 atoms, 576 k-points): 3 s on 4 vCPUs (AMD EPYC)."]}}